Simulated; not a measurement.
{"formula": "Mg3Ni5O8", "space_group": "R-3m", "property": "electronic permittivity and Born charges", "method": {"name": "HSE06 perturbation theory, with the ions held, on the structure from r²SCAN+U (U = 2.4 eV on Ni), in its magnetic order", "program": "dft", "known_error": "In our tests of HSE06 on 15 magnetic insulators, beside four in which it gave no value or didn't finish, the electronic permittivity was typically 6% from the measured one, and no crystal's mean error was much over 10%, except in two compounds of Eu, whose values were 20 and 51% too high."}, "notes": ["The indices and the reflectance, at normal incidence, hold well below the gap and above the vibrations, and the polarisability is by Clausius and Mossotti's relation. A single permittivity is a mean over directions, and the single index and the reflectance follow from the mean electronic permittivity. The principal indices are listed lowest first, and the birefringence is their spread.", "Tensors have x along a and y in the plane of a and b, and a Born tensor is that of the atom at its site's listed position, with a row for each direction of the field. An element's sites are numbered in the structure's order.", "The structure's stability wasn't tested in HSE06.", "The remaining notes are on the crystal's structure and ground state.", "In our tests on oxides of divalent Mn or Ni, the gap in r²SCAN with a U was mostly too narrow, by up to 1.8 eV.", "r²SCAN+U can choose the wrong magnetic order, or give one to a crystal that really has none."], "caution": "Some of these results are doubtful; see the notes after them.", "structure": {"cell": {"a": 5.945, "c": 14.472}, "sites": [["Mg", "9d", 0.5, 0, 0.5], ["Ni", "3a", 0, 0, 0], ["Ni", "3b", 0, 0, 0.5], ["Ni", "9e", 0.5, 0, 0], ["O", "6c", 0, 0, 0.2488], ["O", "18h", 0.1662, 0.8338, 0.0838]], "relaxed_in": "r²SCAN+U (U = 2.4 eV on Ni)", "starting_structure": "a calculated one from the Alexandria database"}, "values": {"electronic_permittivity": 4.11, "refractive_index": 2.03, "principal_refractive_indices": [2.017, 2.032, 2.032], "birefringence": 0.015, "reflectance_below_the_gap": 0.115, "electronic_polarisability_Å3_per_formula_unit": 17.9, "electronic_permittivity_tensor": [[4.13, 0, 0], [0, 4.13, 0], [0, 0, 4.07]], "born_charges_e": [{"site": "Mg", "mean": 2.2, "tensor": [[2.2, 0, 0], [0, 2.01, 0.05], [0, 0.07, 2.39]]}, {"site": "Ni1", "mean": 2.12, "tensor": [[2.24, 0, 0], [0, 2.24, 0], [0, 0, 1.87]]}, {"site": "Ni2", "mean": 2.12, "tensor": [[1.99, 0, 0], [0, 1.99, 0], [0, 0, 2.37]]}, {"site": "Ni3", "mean": 1.98, "tensor": [[1.99, 0, 0], [0, 2.14, -0.08], [0, -0.09, 1.81]]}, {"site": "O1", "mean": -2.06}, {"site": "O2", "mean": -2.11, "tensor": [[-2.17, 0.11, -0.17], [0.11, -2.04, 0.1], [-0.17, 0.1, -2.12]]}]}, "ground_state": {"method": "r²SCAN+U", "program": "dft", "energy_above_hull_meV_per_atom": 9, "magnetic_order": "ferrimagnetic"}, "notes_on_the_results": {"notes": ["Those differ slightly, which adds to the error of any difference between the runs, and can by itself fail a check.", "The field's k-mesh was a little too coarse. So HSE06's response is corrected by half of the change that PBEsol+U shows from that mesh to a converged one, since HSE06's electronic permittivity changed by about that share in our tests. Uncorrected, the mean electronic permittivity is 4.06."]}, "run_times": {"this_property": ["HSE06 single point (16 atoms, 16 k-points, spin-polarised): 15 s on 16 vCPUs (Intel Xeon).", "HSE06 DFPT permittivity and Born charges with their ground state (16 atoms, 16 k-points, spin-polarised): 7.3 min on 16 vCPUs (Intel Xeon).", "PBEsol+U single point (16 atoms, 4×4×4 k-mesh, spin-polarised): 9 s on 4 vCPUs (AMD EPYC).", "PBEsol+U single point (16 atoms, 7×7×7 k-mesh, spin-polarised): 16 s on 4 vCPUs (Intel Xeon).", "PBEsol+U single point with band energies, 2 runs (16 atoms, 7×7×7 k-mesh, spin-polarised): 12 s (bands at 63 k-points) and 16 s (bands at 29 k-points) on 16 vCPUs (Intel Xeon).", "PBEsol+U single point with band energies (16 atoms, 7×7×7 k-mesh, bands at 15 k-points, spin-polarised): 16 s on 4 vCPUs (Intel Xeon).", "PBEsol+U DFPT permittivity and Born charges with their ground state (16 atoms, 16 k-points, spin-polarised): 61 s on 4 vCPUs (Intel Xeon).", "PBEsol+U DFPT permittivity and Born charges with their ground state (16 atoms, 4×4×4 k-mesh, further k-points of its own for the field's response, spin-polarised): 39 s on 16 vCPUs (Intel Xeon).", "Together these used 2.4 vCPU-hours."]}}